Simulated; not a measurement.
{"formula": "RuAuZn2", "space_group": "P4/mmm", "property": "Bader charges", "method": {"name": "r²SCAN, with Bader's analysis of the density", "program": "our DFT code", "known_error": "In our tests on over 100 crystals, our DFT code's and VASP's mean charges of an element differed by 0.01 e in the median, and by about 0.3 e at most, in perchlorates, where our DFT code's match a calculation with all the electrons."}, "notes": ["A Bader charge is not an oxidation state: in a salt it's usually smaller, and in an alloy it also counts how the atoms share the space.", "Our own script averages the atoms' charges, and gives any maximum of the density on a bond between two like atoms of a non-metal or metalloid to those atoms.", "Electrons between the atoms, as in an electride, count as an atom's unless the density has a maximum there.", "The values leave out spin–orbit coupling."], "caution": "The crystal's structure or ground state is in some doubt; see the notes after the results.", "structure": {"cell": {"a": 3.125, "c": 5.898}, "sites": [["Ru", "1a", 0, 0, 0], ["Au", "1b", 0, 0, 0.5], ["Zn", "2h", 0.5, 0.5, 0.2291]], "relaxed_in": "r²SCAN", "starting_structure": "a calculated one from the Alexandria database"}, "values": {"mean_charges_e": {"Ru": -0.37, "Au": -0.56, "Zn": 0.47}, "mean_basin_volumes_Å3": {"Ru": 16.5, "Au": 19.3, "Zn": 10.9}}, "ground_state": {"method": "r²SCAN", "program": "our DFT code", "energy_above_hull_meV_per_atom": 67, "magnetic_order": "ferromagnetic", "kind_of_order_is_decided_in_this_method": false}, "notes_on_the_results": {"notes": ["The remaining notes are on the crystal's structure and ground state.", "Another structure of this formula, one from Alexandria in space group P4/mmm too but with its atoms arranged differently, lies 61 meV per atom below the crystal.", "The magnetic order is undecided, since the lowest states are too close to rank with confidence. DFT often gives a metal weak moments that the real one lacks, so this one's may not be real."]}, "run_times": {"this_property": ["Our DFT code, r²SCAN single point with Bader charges (4 atoms, 3,584 k-points, spin-polarised): 1.8 min on 4 vCPUs (Intel Xeon)."]}}